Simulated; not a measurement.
{"formula": "NiCu5Zn2", "space_group": "Pbam", "property": "electric field gradients and quadrupole couplings", "method": {"name": "r²SCAN", "program": "our DFT code", "known_error": "In our tests on 74 crystals, 83 quadrupole couplings of various elements lay typically 10% from the measured ones, and within 25% four times in five, though small ones can be far off."}, "notes": ["The gradients are for atoms at rest. Vzz is the tensor's principal value of largest size. A coupling is the size of eQVzz/h, for the isotope's tabulated quadrupole moment Q (Stone, IAEA, INDC(NDS)-0833, 2021). A site's number counts its element's sites in the structure's order.", "The gradient at Ni is less sure than the known error says. In our repeats of gradients over 0.3 × 10²¹ V/m² that passed our other checks, our DFT code's and VASP's sizes differed by over a quarter at 17 of 48 sites of Ni and 12 of 44 of Ir, against 4% of all others."], "caution": "Some of these results are doubtful; see the notes after them.", "values": {"sites": {"Ni": {"Vzz_1e21_V_per_m2": -2.04, "asymmetry": 0.23, "isotope": "61Ni", "quadrupole_coupling_size_MHz": 7.98, "highest_NQR_line_MHz": 4.03}, "Cu1": {"Vzz_1e21_V_per_m2": -2.52, "asymmetry": 0.57, "Vzz_axis": "at 48° to its shortest bond (to Cu)", "isotope": "63Cu", "quadrupole_coupling_size_MHz": 13.4, "highest_NQR_line_MHz": 7.04}, "Cu2": {"Vzz_1e21_V_per_m2": -2.19, "asymmetry": 0.16, "Vzz_axis": "at 46° to its shortest bond (to Cu)", "isotope": "63Cu", "quadrupole_coupling_size_MHz": 11.6, "highest_NQR_line_MHz": 5.84}, "Cu3": {"Vzz_1e21_V_per_m2": -2.39, "asymmetry": 0.57, "Vzz_axis": "along c", "isotope": "63Cu", "quadrupole_coupling_size_MHz": 12.7, "highest_NQR_line_MHz": 6.68}, "Zn": {"Vzz_1e21_V_per_m2": 0.82, "asymmetry": 0.48, "isotope": "67Zn", "quadrupole_coupling_size_MHz": 2.43, "highest_NQR_line_MHz": 0.7}}}, "structure": {"cell": {"a": 5.104, "b": 10.192, "c": 3.601}, "sites": [["Ni", "2a", 0, 0, 0], ["Cu", "2c", 0, 0.5, 0], ["Cu", "4g", 0.0102, 0.2504, 0], ["Cu", "4h", 0.2444, 0.626, 0.5], ["Zn", "4h", 0.2379, 0.8783, 0.5]], "relaxed_in": "r²SCAN", "starting_structure": "a calculated one from the Alexandria database"}, "ground_state": {"method": "r²SCAN", "program": "our DFT code", "energy_above_hull_meV_per_atom": 9, "magnetic_order": "none"}, "notes_on_the_results": {"notes": ["By Löwdin's projections, Cu1's d orbitals hold 9.80 electrons, and dxy + dx²−y² − (dxz + dyz)/2 − dz² is +0.01, with z along the axis of Vzz; Cu2's d orbitals hold 9.80 electrons, and dxy + dx²−y² − (dxz + dyz)/2 − dz² is 0.00, with z along the axis of Vzz; Cu3's d orbitals hold 9.80 electrons, and dxy + dx²−y² − (dxz + dyz)/2 − dz² is 0.00, with z along the axis of Vzz. These counts move charge from anions to cations, so they compare only between sites with like neighbours, and to about 0.03 electron. A positive imbalance makes Vzz more positive, but uneven p orbitals, which aren't counted, often outweigh it.", "At Ni and Zn, a coarser mesh of k-points may change the gradient by up to a quarter, or by 0.04 × 10²¹ V/m² where it is small."]}, "run_times": {"this_property": ["Our DFT code, r²SCAN single point with electric field gradients, 2 runs (16 atoms): 27 s (480 k-points) and 29 s (1,000 k-points) on 16 vCPUs.", "Our DFT code, r²SCAN single point (16 atoms, 480 k-points): 28 s on 16 vCPUs (AMD EPYC).", "Together these used 22 vCPU-minutes."]}}